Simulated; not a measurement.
{"material": "amorphous Sb₅₂Se₂₁Te₁₄S₁₃", "family": "selector and phase-change alloys", "design": {"base": "Sb", "second": "Te", "second_percent": 14, "third": "Se", "third_percent": 21, "fourth": "S", "fourth_percent": 13}, "nominal_atomic_percent": {"S": 13.0, "Sb": 52.0, "Se": 21.0, "Te": 14.0}, "method": "One cell of this glass, which learned potentials quenched from the melt and DFT then relaxed. One cell's values scatter about the glass's. The melts were cooled under a load, which was chosen to bring six trial glasses near their measured densities. So fast a quench leaves more disorder than a real glass has, and the composition may really crystallise or unmix. VASP then calculated the cells in r²SCAN+rVV10 at one k-point, without spin. A learned potential proposes how the ions follow a strain or a field, and directions in which it slides are pinned. That can leave one cell's modulus a fifth too high. The moduli are Voigt's averages, an upper bound. Neighbours are counted within 0.4 Å of the sum of their covalent radii but not across four-membered rings, and their means are over the atoms. The mean bond length averages each kind of bond's median. The formation energy is from the elements' crystals and molecules, with no correction. The electrons' responses are plain r²SCAN's. The spectrum is of independent electrons on a finer mesh, with the empty bands raised by HSE06's shift. Tauc's line is fitted where α is 100,000 to 400,000 per cm. The index is at 1550 nm, from that spectrum alone. The index leaves out the defects' absorption, below the Tauc gap or under 0.25 eV in r²SCAN. A nearly gapless cell's index can be a fifth from the others'.", "check_against_measurements": {"summary": "Against measurements on chalcogenide films and glasses, this method's mean error, and its root-mean-square error in a change, were: density 3% low and 4% (32 cases, and 1 with no value); Young's modulus 14% low and 20% (32 cases); index 7% high and 11% (18 cases); dielectric constant κ 4% high and 24% (8 cases, and 2 with no value); Tauc gap 22% low and 29% (27 cases). Over amorphous materials of all sorts, they were 1% high and 2% for 50 bond lengths, and 1% high and 13% for 53 coordination numbers. Between like materials the Tauc gap did no better than predicting no change. There were too few cases to judge dielectric constant κ. No formation energy or thermal conductivity was compared.", "properties": {"density": {"bar": "met", "least_change_taken_as_resolved": "10%"}, "Young's modulus": {"bar": "missed, with an error in a change of 20%, against a bar of 13% and 44% for predicting no change", "least_change_taken_as_resolved": "22%"}, "refractive index": {"bar": "missed, with an error in a change of 11%, against a bar of 3.5% and 22% for predicting no change", "least_change_taken_as_resolved": "13%"}, "mean bond length": {"bar": "missed, with an error in a change of 2.7% among films, against a bar of 2% and 22% for predicting no change", "least_change_taken_as_resolved": "4%"}, "mean coordination number": {"bar": "missed, with an error in a change of 13% (15% among films), against a bar of 10% and 69% for predicting no change", "least_change_taken_as_resolved": "17%"}}, "failed": {"Tauc gap, between like materials": "an error in a change of 29%, against a bar of 9% and 24% for predicting no change"}}, "atoms_in_the_cell": {"S": 13, "Sb": 52, "Se": 21, "Te": 14}, "density_g_per_cm3": 5.258, "youngs_modulus_gpa": 18.859, "mean_coordination": 2.64, "mean_bond_length_angstrom": 2.726, "formation_energy_ev_per_atom": -0.063, "bulk_modulus_gpa": 16.2, "shear_modulus_gpa": 7.22, "failures": [], "structure_from_the_learned_potential": {"cubic_cell_side_angstrom": 14.54, "positions_angstrom": {"S": [[11.846, 3.19, 9.158], [4.367, 13.549, 14.097], [6.356, 9.532, 2.651], [10.328, 4.694, 0.813], [0.978, 6.264, 5.435], [13.65, 10.375, 9.407], [1.16, 5.687, 1.954], [14.384, 2.086, 7.172], [10.848, 6.845, 8.231], [13.778, 2.429, 0.844], [0.977, 13.458, 10.62], [7.066, 10.408, 5.902], [0.107, 8.228, 14.467]], "Sb": [[2.922, 13.954, 1.523], [9.315, 11.423, 12.271], [2.817, 1.044, 5.096], [14.18, 4.0, 10.839], [2.017, 8.176, 12.871], [6.234, 10.37, 0.344], [13.353, 12.347, 10.852], [6.895, 2.483, 10.753], [1.516, 11.923, 4.701], [6.079, 2.01, 6.912], [10.831, 8.518, 0.167], [1.897, 0.801, 7.791], [6.76, 7.939, 13.336], [3.414, 0.799, 11.888], [5.099, 6.549, 6.93], [12.834, 7.028, 6.599], [1.437, 10.316, 8.423], [11.978, 10.414, 3.101], [8.89, 8.725, 6.201], [5.165, 14.046, 5.77], [13.169, 0.183, 6.28], [14.297, 6.62, 9.126], [11.966, 1.993, 13.817], [8.695, 13.943, 6.266], [9.37, 8.53, 12.195], [6.545, 12.129, 11.762], [2.786, 11.728, 10.65], [0.77, 4.285, 3.908], [5.249, 1.475, 13.958], [10.747, 12.008, 7.107], [1.257, 1.843, 13.756], [6.752, 2.304, 2.502], [10.358, 2.134, 10.813], [8.179, 8.575, 8.979], [7.703, 6.074, 5.839], [12.383, 6.083, 0.448], [13.039, 9.634, 13.241], [1.76, 7.704, 3.525], [10.585, 1.612, 6.025], [3.704, 5.056, 11.474], [10.393, 5.03, 3.255], [4.804, 11.03, 3.787], [3.621, 3.794, 4.139], [4.16, 5.576, 1.207], [7.128, 12.532, 8.986], [8.791, 13.007, 3.539], [12.429, 8.052, 10.805], [3.824, 3.924, 6.973], [9.174, 0.775, 1.82], [5.874, 10.08, 8.126], [10.25, 4.471, 7.692], [13.348, 13.914, 1.571]], "Se": [[12.244, 6.801, 3.168], [2.929, 2.222, 1.217], [0.716, 0.086, 3.853], [0.844, 13.734, 14.366], [0.96, 12.942, 7.261], [8.815, 4.091, 11.516], [9.722, 10.944, 9.214], [7.441, 0.611, 12.493], [6.904, 5.632, 1.201], [3.695, 8.049, 0.396], [13.683, 11.288, 1.371], [11.657, 13.944, 14.113], [3.069, 2.878, 10.246], [8.623, 1.394, 9.056], [1.685, 10.761, 12.783], [12.261, 4.545, 6.034], [7.515, 3.036, 4.859], [13.61, 1.491, 11.813], [5.531, 4.299, 13.102], [4.177, 6.615, 3.679], [11.47, 12.857, 3.812]], "Te": [[6.748, 5.883, 9.095], [8.773, 11.592, 0.499], [5.886, 14.154, 2.912], [1.319, 4.868, 13.076], [8.089, 6.938, 3.085], [5.373, 9.434, 11.344], [2.316, 7.645, 9.166], [11.904, 13.987, 8.842], [4.842, 14.321, 8.908], [2.64, 10.978, 1.944], [3.217, 9.575, 5.664], [13.949, 10.032, 5.147], [11.296, 1.9, 3.312], [11.974, 5.434, 12.019]]}}, "structure_relaxed_by_dft": {"cubic_cell_side_angstrom": 14.766, "positions_angstrom": {"S": [[11.875, 3.497, 9.266], [4.686, 13.791, 14.49], [6.496, 9.76, 2.885], [10.652, 4.863, 0.714], [1.002, 6.411, 5.407], [13.559, 10.377, 9.433], [1.092, 5.749, 1.977], [14.546, 2.069, 7.528], [10.814, 7.044, 8.252], [14.054, 2.478, 0.715], [0.621, 13.314, 11.034], [7.06, 10.754, 6.09], [0.484, 8.406, 14.594]], "Sb": [[3.094, 14.155, 1.626], [9.44, 11.688, 12.626], [2.701, 1.164, 5.441], [14.449, 4.047, 11.153], [2.514, 8.338, 13.142], [6.469, 10.532, 0.548], [13.217, 12.205, 11.064], [6.941, 2.51, 10.889], [1.552, 12.088, 4.885], [6.065, 2.231, 7.029], [11.478, 8.864, 14.702], [1.789, 0.712, 8.156], [7.278, 8.085, 13.831], [3.426, 0.789, 11.8], [5.152, 6.664, 6.776], [12.76, 7.278, 6.728], [1.133, 10.331, 8.541], [12.188, 10.73, 3.083], [8.837, 8.983, 6.29], [5.038, 14.407, 6.069], [13.331, 0.2, 6.57], [14.479, 6.443, 8.988], [12.223, 1.974, 13.871], [8.951, 14.34, 6.359], [9.669, 8.775, 12.43], [6.61, 12.016, 12.026], [2.551, 11.844, 10.626], [0.776, 4.398, 3.948], [5.369, 1.381, 14.026], [10.901, 12.311, 7.302], [1.293, 1.888, 14.113], [6.758, 2.203, 2.65], [10.422, 2.408, 10.933], [8.014, 8.658, 9.076], [7.784, 6.378, 5.62], [12.692, 6.256, 0.441], [13.725, 9.505, 13.013], [1.897, 7.708, 3.476], [10.861, 1.74, 6.139], [3.491, 5.158, 11.532], [10.523, 5.204, 3.174], [4.811, 11.16, 4.018], [3.659, 3.889, 4.125], [4.34, 5.519, 0.9], [7.349, 12.658, 9.34], [9.071, 13.313, 3.673], [12.689, 7.829, 10.833], [3.788, 4.103, 6.935], [9.34, 0.862, 1.922], [5.846, 10.423, 8.237], [10.315, 4.576, 7.669], [13.645, 14.078, 1.505]], "Se": [[12.419, 6.888, 3.146], [2.969, 2.286, 1.234], [0.835, 14.704, 4.114], [1.032, 13.95, 14.665], [0.961, 13.086, 7.497], [8.785, 4.246, 11.688], [9.699, 11.163, 9.283], [7.521, 0.626, 12.641], [7.012, 5.136, 1.343], [4.028, 8.106, 0.528], [13.879, 11.478, 1.267], [12.018, 14.142, 14.214], [2.87, 2.897, 10.333], [8.696, 1.581, 9.174], [2.361, 10.925, 13.048], [12.354, 4.783, 6.05], [7.616, 2.92, 4.995], [13.847, 1.562, 11.862], [5.411, 4.703, 13.133], [4.286, 6.471, 3.594], [11.747, 13.184, 3.835]], "Te": [[6.779, 6.017, 8.98], [8.999, 11.768, 0.635], [5.941, 14.286, 3.379], [1.293, 4.99, 13.348], [8.038, 7.013, 2.768], [5.824, 9.223, 11.689], [2.125, 7.764, 9.38], [11.994, 14.231, 9.082], [5.054, 0.017, 9.561], [2.738, 11.215, 2.052], [3.25, 9.498, 5.716], [14.153, 10.234, 5.08], [11.443, 2.038, 3.368], [12.166, 5.355, 12.307]]}}, "run_times": ["melt and quench on a learned NEP in LAMMPS, and an anneal on PET-MAD-S 1.6, 6 runs (100 atoms): 1,055 to 1,164 s each on 4 vCPUs (AMD EPYC).", "r²SCAN+rVV10 relaxation in VASP, 5 runs (100 atoms): 486 to 1,254 s each on 16 vCPUs (AMD EPYC, Intel Xeon).", "r²SCAN response to a field in VASP, with no result, 2 runs: 5,669 to 9,150 s each on 16 vCPUs (AMD EPYC, Intel Xeon).", "r²SCAN+rVV10 elastic constants in VASP, 5 runs (100 atoms): 1,135 to 1,455 s each on 16 vCPUs (AMD EPYC, Intel Xeon).", "HSE06 levels in VASP, 3 runs (100 atoms): 215 to 236 s each on 16 vCPUs (AMD EPYC, Intel Xeon).", "r²SCAN optical spectrum in VASP, 3 runs (100 atoms): 554 to 963 s each on 16 vCPUs (AMD EPYC, Intel Xeon).", "r²SCAN response to a field in VASP (100 atoms): 10,015 s on 16 vCPUs (AMD EPYC)."]}